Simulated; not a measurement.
{"formula": "C18H15BrO3", "space_group": "P2_1", "property": "band gap", "method": {"name": "HSE06, without phonons or spin–orbit coupling, but for the values that name the coupling", "program": "dft", "known_error": ""}, "notes": ["Coordinates of k are in the reciprocal axes of the conventional cell."], "structure": {"cell": {"a": 6.161, "b": 9.113, "c": 13.609, "beta": 101.7}, "sites": [["C", "2a", -0.0032, 0, 0.3707], ["C", "2a", 0.0108, 0.9394, 0.0323], ["C", "2a", 0.0401, 0.2445, 0.6678], ["C", "2a", 0.0802, 0.4172, 0.1743], ["C", "2a", 0.0612, 0.9519, 0.1361], ["C", "2a", 0.1423, 0.8545, 0.9821], ["C", "2a", 0.2069, 0.7434, 0.3495], ["C", "2a", 0.2002, 0.0126, 0.3513], ["C", "2a", 0.2429, 0.8796, 0.1929], ["C", "2a", 0.2754, 0.2547, 0.4381], ["C", "2a", 0.2954, 0.8822, 0.3069], ["C", "2a", 0.3268, 0.7834, 0.0398], ["C", "2a", 0.3227, 0.1509, 0.3691], ["C", "2a", 0.3764, 0.7949, 0.1432], ["C", "2a", 0.3855, 0.3879, 0.4508], ["C", "2a", 0.401, 0.8179, 0.6712], ["C", "2a", 0.4519, 0.9203, 0.6036], ["C", "2a", 0.4882, 0.1841, 0.3156], ["H", "2a", 0.0438, 0.5207, 0.8281], ["H", "2a", 0.0571, 0.5351, 0.1615], ["H", "2a", 0.0947, 0.5868, 0.6019], ["H", "2a", 0.0836, 0.3926, 0.2528], ["H", "2a", 0.1325, 0.4965, 1.0093], ["H", "2a", 0.1533, 0.23, 0.4828], ["H", "2a", 0.2348, 0.3813, 0.1543], ["H", "2a", 0.2597, 0.6435, 0.3173], ["H", "2a", 0.2697, 0.7404, 0.431], ["H", "2a", 0.2781, 0.8435, 0.7155], ["H", "2a", 0.3468, 0.4666, 0.5045], ["H", "2a", 0.366, 1.0245, 0.594], ["H", "2a", 0.4753, 0.881, 0.332], ["H", "2a", 0.4742, 0.6069, 0.7393], ["H", "2a", 0.52, 0.7378, 0.1856], ["O", "2a", 0.1042, 0.8381, 0.8816], ["O", "2a", 0.1334, 0.376, 0.6499], ["O", "2a", 0.1629, 0.1426, 0.6928], ["Br", "2a", 0.4846, 0.1706, 0.0251]], "relaxed_in": "r²SCAN+rVV10", "starting_structure": "a measured one from the Crystallography Open Database"}, "values": {"band_gap_eV": 3.76, "gap_type": "direct", "valence_top_at": "zone-boundary point k = (0.5, 0, 0)", "conduction_bottom_at": "zone-boundary point k = (0.5, 0, 0)", "least_direct_gap_eV": 3.76, "band_gap_with_spin_orbit_eV": 3.75}, "ground_state": {"method": "r²SCAN+rVV10", "program": "dft", "energy_above_hull_meV_per_atom": 229, "band_gap_eV": 2.95, "magnetic_order": "none"}, "notes_on_the_results": {"notes": ["The gap with spin–orbit coupling is HSE06's, less the 0.01 eV that the coupling takes from the gap in r²SCAN on this structure.", "The remaining notes are on the crystal's structure and ground state.", "Its volume ends 7% smaller than in the measured structure from which it began. The calculation leaves out thermal and zero-point expansion."]}, "run_times": {"this_property": ["HSE06 single point with band energies (74 atoms, 18 k-points, bands at 7 k-points): 49 s on 32 vCPUs (Intel Xeon).", "r²SCAN single point, 2 runs (74 atoms): 15 s (16 k-points) and 38 s (48 k-points) on 16 vCPUs (Intel Xeon).", "r²SCAN single point with band energies, 2 runs (74 atoms, 16 k-points): 25 s (bands at 21 k-points) and 36 s (bands at 63 k-points) on 16 vCPUs (AMD EPYC).", "r²SCAN+SOC single point with band energies (74 atoms, 16 k-points, with a search for the band edges over many further k-points): 2.5 min on 16 vCPUs (AMD EPYC).", "Together these used 96 vCPU-minutes.", "Of these, the runs added for a study of the band edges with spin–orbit coupling (methods run: r²SCAN, r²SCAN+SOC) used 70 vCPU-minutes.", "A calculation may also rest on runs that weren't added for it."]}}